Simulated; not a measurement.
{"formula": "PdInIrO6", "space_group": "P-31c", "property": "plasma frequency and Fermi velocity", "method": {"name": "r²SCAN", "program": "The DFT code and BoltzTraP2 26.3.1", "known_error": "In our tests on 28 metals, its plasma frequencies missed the measured ones by 13% in the median and were mostly too high, most of all in the magnets Fe and FeSn, at 1.7 and 2.6 times the measured."}, "notes": ["BoltzTraP2 interpolated the bands from 315 irreducible k-points. The sums over the Fermi surface are at 300 K, without spin–orbit coupling. The plasma frequency is Drude's, unscreened. All electrons are taken to have one mean free path λ, which isn't calculated. Correlations that make electrons heavier are left out.", "These are the figures of the magnetic order that is given, and can change much with that order.", "The remaining notes are on the crystal's structure and ground state.", "Without a U, r²SCAN can turn an insulating oxide or halide with moments into a metal.", "The magnetic orders were compared without spin–orbit coupling, which is strong on Ir, and can change which is lowest.", "r²SCAN can give a metal moments that are too large, or that the real one lacks, and can choose the wrong order."], "caution": "Some of these results are doubtful; see the notes after them.", "structure": {"cell": {"a": 5.157, "c": 9.037}, "sites": [["Pd", "2c", "1/3", "2/3", 0.25], ["In", "2b", 0, 0, 0], ["Ir", "2d", "2/3", "1/3", 0.25], ["O", "12i", 0.0063, 0.3576, 0.6327]], "relaxed_in": "r²SCAN", "starting_structure": "a calculated one from the Alexandria database"}, "values": {"plasma_frequency_eV": 0.41, "rms_fermi_velocity_1e5_m_per_s": 0.59, "resistivity_times_mean_free_path_1e-16_ohm_m2": 209, "lowest_plasma_frequency_eV": 0.1, "highest_plasma_frequency_eV": 0.49, "resistivity_times_mean_free_path_along_best_axis_1e-16_ohm_m2": 146, "resistivity_times_mean_free_path_along_worst_axis_1e-16_ohm_m2": null}, "ground_state": {"method": "r²SCAN", "program": "dft", "energy_above_hull_meV_per_atom": 106, "magnetic_order": "antiferromagnetic", "kind_of_order_is_decided_in_this_method": false}, "notes_on_the_results": {"notes": ["The plasma frequency is 0.49 eV in the ab plane and 0.10 along c, with a root mean square of 0.41. On their own k-mesh, these sums have 0.21 states per eV and atom at the Fermi level.", "The resistivity times λ is 146 × 10⁻¹⁶ Ω m² in the ab plane and 1500 along c, with a harmonic mean of 209. A product of over 999 isn't given as a value, since it is only rough, and the k-mesh's noise can make it far too low.", "A plasma frequency under 0.2 eV may be mostly the k-mesh's noise.", "In this method it has few carriers, whose number rests on a slight overlap of the bands, so these figures are only rough.", "The remaining notes are on the crystal's structure and ground state.", "The magnetic order is undecided, since the lowest states are too close to rank with confidence.", "The Ir ions lie on a symmetry axis and, by a rough count from the net moment, may have their d level partly filled. Uniform strains that split it led to no clearly lower state, but no run started from a Jahn–Teller distortion that alternates from ion to ion. So r²SCAN could have missed a gap that needs such a distortion, or an order of the orbitals or charges.", "Spin–orbit coupling takes the ground state's density of states at the Fermi level from 0.26 to 0.00 per eV per atom."]}, "run_times": {"this_property": ["r²SCAN single point with band energies, 5 runs (18 atoms, 600 k-points, spin-polarised): from 45 s to 1.9 min (both of those: bands at 320 k-points) on 16 vCPUs, summing to 6.1 min.", "BoltzTraP2, band interpolation and Boltzmann transport, 3 runs (18 atoms, 6 bands): from 3 s (50 irreducible k-points) to 6 s (315 irreducible k-points) on 4 vCPUs (AMD EPYC), summing to 12 s.", "Together these used 99 vCPU-minutes."]}}